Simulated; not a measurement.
{"guest": "Al", "face": "CoSi(100)", "about": "Al in place of Si, from the face inwards. That bears on whether it gathers at the face of a growing film of CoSi, or is buried in it. The face was cut from the crystal with a = 4.42 Å, with Co and Si outermost. In r²SCAN+rVV10 a thinner clean slab has a lower magnetic state, which isn't used.", "method": "Plane-wave PAW DFT in VASP 6.6.1, with its usual datasets at 450 eV. rev-vdW-DF2 made the structures, from the proposals of the learned potential PET-MAD. RPBE, BEEF-vdW and r²SCAN+rVV10 are single points on those, with all lengths scaled to each one's own lattice. The face is an ideal one, in a small cell with no other defect, and energies are electronic unless they say otherwise. The slab is Co40Si40, 9.7 Å thick with its lowest 24 atoms held, in a cell of 0.78 nm² by 23.3 Å. Its k-mesh is 3×3 for structures and 4×4 shifted for energies, which are extrapolated from a Gaussian smearing of 0.2 eV, and have a dipole correction. The slab's runs have no spin, and each state was tested for a magnet from one start in rev-vdW-DF2. Against rev-vdW-DF2's, lengths are +0.9% in RPBE, +0.3% in BEEF-vdW, -0.9% in r²SCAN+rVV10. The guest is counted from solid Al, and the atom that it replaces from solid Si, which needn't be in equilibrium with this compound.", "search": "One Si atom was replaced in each of 4 of its planes. At each site, PET-MAD relaxed 32 starts up to 1.5 Å off the site, and DFT the lowest one or two that stayed within 2.4 Å of it and left the other atoms on theirs. Any structure in which whole planes of the film had slid was set aside, even if lower, since these values are for the unfaulted film. The guest may be lower between the atoms, on top of the face, or where a neighbour has filled the site, none of which is sought here, and nor is any barrier.", "known_errors": ["Our check against measurements, mostly quoted ones, had only lone atoms in pure metals, with no halogen and only two on a lattice site. It added the interstitials' zero-point energies. For the deepest H's energy against the enthalpy of solution in the bulk, in 14 cases (H), rev-vdW-DF2 was off by a mean 0.11 eV (24% of their mean size), and by 21% in the changes between them, which met our mark. The first figure is 42% in RPBE, 52% in BEEF-vdW and 23% in r²SCAN+rVV10. For the face's state against the deepest, beside the enthalpy of segregation, in 15 cases (C, S, Si and H), rev-vdW-DF2 was off by a mean 0.29 eV (23% of their mean size), and by 56% in the changes between them, which missed our mark. The first figure is 25% in RPBE, 25% in BEEF-vdW and 30% in r²SCAN+rVV10. Those on a lattice site were off by 0.70 eV (50%) and 0.75 eV (79%), against measurements that we had marked beforehand as weak.", "In random samples, the differences between a case's states and tops moved by a mean 0.01 eV (1% of their mean size) and at most 0.10 eV, in 174 cases, with two more k-points each way in rev-vdW-DF2. Lone atoms' formation energies then moved by a mean 0.01 eV (1% of their mean size) and at most 0.14 eV, in 171 cases. The Bader charges' grid wasn't tested.", "Our DFT code, a second code with its own datasets, differed on the energies between states and tops by a mean 0.02 eV (1% of their mean size) and at most 0.14 eV, in 122 cases, and in r²SCAN+rVV10 by a mean 0.02 eV (1% of their mean size) and at most 0.15 eV, in 122 cases. It didn't repeat the formation energies.", "On lattice sites, a larger slab moved those differences in rev-vdW-DF2 by a mean 0.11 eV (13% of their mean size) and at most 0.53 eV, in 18 cases, and the formation energies by a mean 0.09 eV (5% of their mean size) and at most 0.59 eV, in 20 cases.", "Between the atoms, a larger slab moved those differences in rev-vdW-DF2 by a mean 0.08 eV (4% of their mean size) and at most 0.37 eV, in 9 cases, and the formation energies by a mean 0.05 eV (4% of their mean size) and at most 0.20 eV, in 9 cases.", "With three times the starts, on the same potential, 1 of 119 states and 1 of 15 tops were new or over 0.05 eV lower."], "sites": [{"site_under_the_outermost_atoms_Å": 0.0, "the_guest_lies": "in the site", "formation_energy_eV": {"rev-vdW-DF2": 0.16, "RPBE": 0.22, "BEEF-vdW": 0.18, "r²SCAN+rVV10": 0.23, "range": "0.07 eV, 35% of their mean size", "signs": "agree"}, "energy_over_that_at_4.4_Å_eV": {"rev-vdW-DF2": 0.12, "RPBE": 0.17, "BEEF-vdW": 0.15, "r²SCAN+rVV10": 0.17, "range": "0.05 eV, 33% of their mean size", "signs": "agree"}, "in_rev-vdW-DF2": {"move_off_the_site_Å": 0.14, "height_over_the_clean_face's_outermost_atoms_Å": 0.14, "nearest_neighbours_Å": {"Co": [2.42, 2.43, 2.44, 2.5, 2.5], "Si": [2.65, 2.73, 2.74]}, "bader_charge_e": 1.48, "largest_move_of_a_film_atom_Å": 0.09, "it_and_its_neighbours_Å": "Al 0.00 0.00 0.14; Co -2.20 -0.03 -0.86; Co -0.84 2.27 -0.06; Co -0.85 -2.28 -0.07; Co 0.08 -0.96 -2.16; Co 2.28 -0.01 -0.88; Si 1.39 2.13 -0.62; Si -0.79 1.29 -2.13; Si 1.38 -2.24 -0.63"}}, {"site_under_the_outermost_atoms_Å": 0.6, "the_guest_lies": "in the site", "formation_energy_eV": {"rev-vdW-DF2": 0.06, "RPBE": 0.09, "BEEF-vdW": 0.06, "r²SCAN+rVV10": 0.11, "range": "0.05 eV, of values near zero", "signs": "agree"}, "energy_over_that_at_4.4_Å_eV": {"rev-vdW-DF2": 0.03, "RPBE": 0.04, "BEEF-vdW": 0.02, "r²SCAN+rVV10": 0.05, "range": "0.03 eV, of values near zero", "signs": "too near zero to tell"}, "in_rev-vdW-DF2": {"move_off_the_site_Å": 0.09, "height_over_the_clean_face's_outermost_atoms_Å": -0.56, "nearest_neighbours_Å": {"Co": [2.36, 2.36, 2.4, 2.45, 2.49, 2.67], "Si": [2.65, 2.73, 2.81, 2.84, 2.86]}, "bader_charge_e": 1.78, "largest_move_of_a_film_atom_Å": 0.13, "it_and_its_neighbours_Å": "Al 0.00 0.00 -0.56; Co 2.29 0.05 0.00; Co -2.30 0.05 -0.03; Co 0.84 -2.23 -0.86; Co 0.83 2.28 -0.87; Co -1.36 1.34 -2.17; Si -1.44 -2.15 0.00; Co -0.08 -0.92 -3.06; Si -1.44 2.25 -0.01; Si 2.17 -0.84 -2.14; Si -2.20 -0.84 -2.15; Si 0.79 1.34 -2.96"}}, {"site_under_the_outermost_atoms_Å": 3.0, "the_guest_lies": "in the site", "formation_energy_eV": {"rev-vdW-DF2": 0.06, "RPBE": 0.06, "BEEF-vdW": 0.05, "r²SCAN+rVV10": 0.07, "range": "0.02 eV, of values near zero", "signs": "agree"}, "energy_over_that_at_4.4_Å_eV": {"rev-vdW-DF2": 0.02, "RPBE": 0.02, "BEEF-vdW": 0.02, "r²SCAN+rVV10": 0.02, "range": "0.00 eV, of values near zero", "signs": "too near zero to tell"}, "in_rev-vdW-DF2": {"move_off_the_site_Å": 0.02, "height_over_the_clean_face's_outermost_atoms_Å": -2.97, "nearest_neighbours_Å": {"Co": [2.37, 2.38, 2.38, 2.4, 2.46, 2.47, 2.49], "Si": [2.69, 2.71, 2.73, 2.73, 2.73, 2.78]}, "bader_charge_e": 1.97, "largest_move_of_a_film_atom_Å": 0.09, "it_and_its_neighbours_Å": "Al 0.00 0.00 -2.97; Co -2.21 -0.01 -2.12; Co -0.02 0.92 -0.78; Co 1.36 -1.36 -4.37; Co -0.92 2.21 -3.03; Co 2.31 -0.03 -2.13; Co -0.91 -2.29 -3.05; Co 0.06 0.89 -5.29; Si 1.38 -2.18 -2.19; Si 1.35 2.21 -2.16; Si 2.19 0.81 -4.38; Si -0.81 -1.38 -5.18; Si -2.19 0.83 -4.36; Si -0.84 -1.33 -0.68"}}, {"site_under_the_outermost_atoms_Å": 4.4, "the_guest_lies": "in the site", "formation_energy_eV": {"rev-vdW-DF2": 0.04, "RPBE": 0.05, "BEEF-vdW": 0.03, "r²SCAN+rVV10": 0.05, "range": "0.02 eV, of values near zero", "signs": "too near zero to tell"}, "in_rev-vdW-DF2": {"move_off_the_site_Å": 0.02, "height_over_the_clean_face's_outermost_atoms_Å": -4.38, "nearest_neighbours_Å": {"Co": [2.37, 2.39, 2.39, 2.39, 2.44, 2.46, 2.47], "Si": [2.71, 2.71, 2.72, 2.72, 2.73, 2.73]}, "bader_charge_e": 1.99, "largest_move_of_a_film_atom_Å": 0.08, "it_and_its_neighbours_Å": "Al 0.00 0.00 -4.38; Co 1.36 1.37 -3.00; Co -2.21 0.04 -5.27; Co 0.05 -0.90 -6.59; Co -0.90 -2.22 -4.34; Co 0.07 -0.87 -2.10; Co -0.89 2.30 -4.33; Co 2.30 0.05 -5.27; Si 1.38 2.19 -5.18; Si 1.37 -2.20 -5.19; Si -2.19 -0.83 -2.99; Si -0.80 1.38 -2.18; Si -0.83 1.36 -6.59; Si 2.20 -0.82 -2.98"}}], "doubts": ["Some of these results are doubtful; see the notes after them."], "notes_on_the_results": {"doubts": ["The clean slab may be a magnet, as its test with spin gave no usable energy."]}, "run_times": ["rev-vdW-DF2 single points on a crystal at several volumes in VASP, 3 runs (1 to 8 atoms): 364 to 525 s each on 16 vCPUs (AMD EPYC).", "RPBE single points on a crystal at several volumes in VASP, 3 runs (1 to 8 atoms): 19 to 93 s each on 16 vCPUs (AMD EPYC).", "BEEF-vdW single points on a crystal at several volumes in VASP, 3 runs (1 to 8 atoms): 347 to 598 s each on 16 vCPUs (AMD EPYC).", "r²SCAN+rVV10 single points on a crystal at several volumes in VASP, 3 runs (1 to 8 atoms): 100 to 367 s each on 16 vCPUs (AMD EPYC).", "a search with the learned potential PET-MAD, 5 runs (80 atoms): 61 to 114 s each on 16 vCPUs (AMD EPYC).", "rev-vdW-DF2 relaxation of a slab in VASP, with the learned potential PET-MAD choosing the steps, 6 runs (80 atoms): 634 to 1,248 s each on 16 vCPUs (AMD EPYC, Intel Xeon).", "rev-vdW-DF2 single point on a slab in VASP, with Bader's charges by critic2, 5 runs (80 atoms): 793 to 1,718 s each on 16 vCPUs (AMD EPYC).", "RPBE, BEEF-vdW and r²SCAN+rVV10 single points on a slab in VASP, 5 runs (80 atoms): 2,099 to 3,708 s each on 16 vCPUs (AMD EPYC, Intel Xeon).", "rev-vdW-DF2 test for spin in VASP, 5 runs (80 atoms): 2,945 to 9,500 s each on 16 vCPUs (AMD EPYC)."]}